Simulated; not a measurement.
{"formula": "GaSbO4", "space_group": "Cmmm", "property": "Mössbauer parameters", "of": {"nucleus": "121Sb"}, "method": {"name": "r²SCAN", "program": "dft", "known_error": "In our tests its isomer shifts missed 16 measured ones by 0.5 mm/s on average, and its quadrupole couplings missed 83 measured ones of various elements, three of them Sb's, by 10% in the median."}, "notes": ["The parameters are for atoms at rest. Velocities are for the γ ray of 37.13 keV. The coupling is eQVzz, for the ground level's tabulated quadrupole moment Q of −543 mb (Stone, IAEA, INDC(NDS)-0833, 2021).", "The isomer shift is against InSb, from the density at the nucleus by a straight line that is fitted to the measured shifts of 16 sites. In our tests that line put InSb itself at +0.47 mm/s, and not at zero. How well it ranks similar crystals hasn't been tested.", "Spin–orbit coupling is left out, which can move the gradients at and beside Sb. In our tests it moved some heavy elements' by next to nothing, and Bi's in Bi₂Se₃ by over half.", "Where the asymmetry is near 1, the signs and Vzz's axis say little.", "The remaining notes are on the crystal's structure and ground state.", "The gap in r²SCAN is typically 20 to 30% too narrow, by our tests."], "values": {"sites": {"Sb": {"isomer_shift_mm_per_s": 8.26, "quadrupole_coupling_mm_per_s": -4.31, "Vzz_1e21_V_per_m2": 9.83, "asymmetry": 0.9, "Vzz_axis": "along b"}}}, "structure": {"cell": {"a": 6.38, "b": 6.614, "c": 3.063}, "sites": [["Ga", "2a", 0, 0, 0], ["Sb", "2c", 0.5, 0, 0.5], ["O", "4h", 0.1935, 0, 0.5], ["O", "4i", 0, 0.3052, 0]], "relaxed_in": "r²SCAN", "starting_structure": "a calculated one from the Materials Project"}, "ground_state": {"method": "r²SCAN", "program": "dft", "energy_above_hull_meV_per_atom": 0, "magnetic_order": "none"}, "notes_on_the_results": {"notes": ["By Löwdin's projections, Sb's valence shell holds 0.97 s and 1.73 p electrons, of which the p orbital along the axis of Vzz holds 0.56 electrons, and the two across it 0.59 each on average. These counts move charge from anions to cations, so they compare only between sites with like neighbours, and to about 0.03 electron. In our tests an imbalance of under 0.2 electron followed the gradient poorly. In a few test crystals an s electron was worth about −19 mm/s of shift, and a p electron +1."]}, "run_times": {"this_property": ["r²SCAN single point with electric field gradients (6 atoms, 576 k-points): 6 s on 4 vCPUs (AMD EPYC).", "r²SCAN single point (6 atoms, 576 k-points): 7 s on 4 vCPUs (AMD EPYC).", "Together these used 52 vCPU-seconds."]}}